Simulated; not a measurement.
{"formula": "Cs2GdHoSe4", "space_group": "P-3m1", "property": "effective masses", "method": {"name": "r²SCAN+rVV10 without spin–orbit coupling or phonons, as the bare bands' conductivity masses, averaged over each edge's carriers at 300 K", "program": "Our DFT code and BoltzTraP2 26.3.1", "known_error": "We have no test on magnets, whose masses depend strongly on the functional."}, "notes": ["A carrier's mass is the harmonic mean over directions.", "The distance to the next band is the least at one k-point, among the states within 0.1 eV of the edge.", "The masses are averaged over magnetic domains.", "Spin–orbit coupling on its heavy atoms can change the masses markedly.", "Real 4f levels, which are left out, can lie within the gap, and then take the place of a band edge.", "Spin–orbit coupling splits a degenerate valence top, and can make the holes' density-of-states mass lighter.", "The moments are held in their order, which a real crystal may have lost at 300 K. Another order, even of nearly the same energy, can halve or double a heavy mass.", "Values are capped at 50 mₑ. A heavier mass is only rough, and the interpolation's noise can make it far too light.", "The remaining notes are on the crystal's structure and ground state.", "Ho is calculated as trivalent, with its 4f electrons held in the core, so their moment and levels are left out. Its PAW file is pslibrary's, regenerated with an added f projector that was set by agreement with VASP.", "The gap in r²SCAN+rVV10 is usually too narrow, but the 4f levels that are left out, above all Pr's and Tb's, can really lie inside a wide gap, and make the real one narrower still.", "r²SCAN+rVV10 can choose the wrong magnetic order, or give one to a crystal that really has none."], "values": {"electron_mass_mₑ": 0.55, "electron_masses_by_direction_mₑ": {"in the ab plane": 0.53, "along c": 0.59}, "electron_density_of_states_mass_mₑ": 1.0, "effective_density_of_conduction_states_at_300_K_per_cm3": 2.6e+19, "distance_to_the_next_conduction_band_of_its_spin_eV": 0.02, "hole_mass_mₑ": 0.97, "hole_masses_by_direction_mₑ": {"in the ab plane": 0.65, "along c": "over 50"}, "hole_density_of_states_mass_mₑ": 2.9, "effective_density_of_valence_states_at_300_K_per_cm3": 1.2e+20, "distance_to_the_next_valence_band_of_its_spin_eV": 0.0}, "structure": {"cell": {"a": 4.217, "c": 16.598}, "sites": [["Cs", "2d", "1/3", "2/3", 0.2515], ["Gd", "1a", 0, 0, 0], ["Ho", "1b", 0, 0, 0.5], ["Se", "2d", "1/3", "2/3", 0.5921], ["Se", "2d", "1/3", "2/3", 0.9047]], "relaxed_in": "r²SCAN+rVV10", "starting_structure": "a calculated one from the Open Quantum Materials Database"}, "ground_state": {"method": "r²SCAN+rVV10", "program": "our DFT code", "energy_above_hull_meV_per_atom": 1, "magnetic_order_without_the_4f_moments_of_Ho": "antiferromagnetic"}, "notes_on_the_results": {"notes": ["Holes: 0.65 mₑ in the ab plane and 81 along c, with a harmonic mean of 0.97. Their density-of-states mass, with all bands and valleys, is 2.89 mₑ. Two bands of one spin meet at the edge, to within 5 meV.", "The magnetic cell is twice as large as the crystal's primitive cell. That folds the bands, so the next band can be the same one, brought from another wavevector."]}, "run_times": {"this_property": ["Our DFT code, r²SCAN+rVV10 single point with band energies, 7 runs (16 atoms, 150 k-points, spin-polarised): from 30 s (bands at 1 k-point) to 3.8 min (bands at 320 k-points) on 16 vCPUs (Intel Xeon), summing to 16 min.", "BoltzTraP2, band interpolation and Boltzmann transport (16 atoms, 20 bands, 738 irreducible k-points): 26 s on 4 vCPUs (Intel Xeon).", "Together these used 4.2 vCPU-hours."]}}